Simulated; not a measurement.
{"formula": "LaHfTaO6", "space_group": "P-31c", "property": "dielectric response", "method": {"name": "r²SCAN perturbation theory, at 0 K", "program": "dft", "known_error": "In our tests against measurements, in r²SCAN, electronic permittivities under 5, in transition metals' compounds, were typically 10% off (4 crystals), and static ones from 20 to 40 were 16% off (20, mostly measured at room temperature)."}, "notes": ["The indices and the reflectance, at normal incidence, hold well below the gap and above the vibrations, and the polarisability is by Clausius and Mossotti's relation. A single permittivity is a mean over directions, and the single index and the reflectance follow from the mean electronic permittivity. The principal indices are listed lowest first, and the birefringence is their spread.", "Tensors have x along a and y in the plane of a and b, and a Born tensor is that of the atom at its site's listed position, with a row for each direction of the field.", "The listed frequencies are harmonic, at Γ and transverse, with each degenerate set given once. Stability away from Γ wasn't calculated.", "The values leave out spin–orbit coupling.", "The remaining notes are on the crystal's structure and ground state.", "In a wide-gap oxide of Ti, V, Nb, Ta, Mo or W, the gap in r²SCAN is typically 0 to 15% below the measured edge of absorption, by our tests."], "values": {"static_permittivity": 24.6, "electronic_permittivity": 4.12, "ionic_permittivity": 20.5, "refractive_index": 2.03, "principal_refractive_indices": [1.923, 2.08, 2.08], "birefringence": 0.157, "reflectance_below_the_gap": 0.115, "electronic_polarisability_Å3_per_formula_unit": 15.7, "static_permittivity_tensor": [[27.8, 0, 0], [0, 27.8, 0], [0, 0, 18.3]], "electronic_permittivity_tensor": [[4.33, 0, 0], [0, 4.33, 0], [0, 0, 3.7]], "born_charges_e": [{"site": "La", "mean": 4.63, "tensor": [[4.37, -0.19, 0], [0.19, 4.37, 0], [0, 0, 5.15]]}, {"site": "Hf", "mean": 4.89, "tensor": [[5.74, 0, 0], [0, 5.74, 0], [0, 0, 3.19]]}, {"site": "Ta", "mean": 6.25, "tensor": [[7.0, 0, 0], [0, 7.0, 0], [0, 0, 4.75]]}, {"site": "O", "mean": -2.63, "tensor": [[-2.98, -0.63, 0.3], [-0.59, -2.72, -1.09], [0.3, -1.05, -2.18]]}], "infrared_active_frequencies_cm-1": [75, 92, 114, 117, 171, 237, 239, 264, 395, 435, 474, 478, 517, 565], "permittivity_that_each_adds": [0.25, 0.63, 2.96, 4.89, 0.01, 0.2, 1.91, 5.26, 2.86, 1.27, 0.18, 0.1, 0.02, 0.01], "other_optical_frequencies_cm-1": [70, 71, 97, 176, 201, 251, 277, 278, 282, 322, 426, 461, 483, 523, 583, 666, 666, 669, 740, 740], "highest_polar_longitudinal_frequency_cm-1": 687}, "structure": {"cell": {"a": 5.393, "c": 10.236}, "sites": [["La", "2b", 0, 0, 0], ["Hf", "2c", "1/3", "2/3", 0.25], ["Ta", "2d", "2/3", "1/3", 0.25], ["O", "12i", 0.0122, 0.3745, 0.6424]], "relaxed_in": "r²SCAN", "starting_structure": "a calculated one from the Alexandria database"}, "ground_state": {"method": "r²SCAN", "program": "dft", "energy_above_hull_meV_per_atom": 49, "magnetic_order": "none"}, "notes_on_the_results": {"notes": ["Of the 20.5 that the ions add to the mean permittivity, 5.26 comes from the vibration at 264 cm⁻¹ (kinetic energy 64% O and 34% Ta), 4.89 from that at 117 cm⁻¹ (76% La) and 2.96 from that at 114 cm⁻¹ (62% La and 30% O). The lowest vibration that adds 0.1 or more is at 75 cm⁻¹ (56% Hf and 43% Ta), and adds 0.25. The polar vibrations' mean frequency, weighted by what each adds and taken over inverse squares, is 156 cm⁻¹.", "The lowest optical vibration's kinetic energy is 41% Hf, 39% Ta and 19% O, and the highest one's 100% O.", "The structure's symmetry forbids piezoelectricity."]}, "run_times": {"this_property": ["r²SCAN DFPT Γ-point phonons, permittivity and Born charges with their ground state (18 atoms, 48 k-points, further k-points of its own for the field's response): 46 s on 16 vCPUs (Intel Xeon)."]}}